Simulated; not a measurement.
{"formula": "CuFe2S3", "space_group": "Pnma", "property": "relaxed structure and ground state", "method": {"name": "optB88-vdW", "program": "VASP 6.6.1", "in_general": "The crystal is relaxed with density functional theory in VASP, a plane-wave PAW code, using optB88-vdW, a nonlocal van der Waals functional, with spin. DFT starts from a learned potential's guess (PET-MAD or PET-OMat) where that lies near the starting structure, and from the starting structure too where the guess goes far. A few collinear magnetic orders are tried wherever a moment survives, and the relaxation keeps the starting symmetry unless such an order lowers it. All this is at 0 K, for perfectly ordered crystals, without zero-point energy, spin–orbit coupling or a Hubbard U. VASP gives the energies, forces and stresses, and our own optimiser moves the atoms and the cell, with the stress corrected for the finite cutoff.", "caveats": ["This functional's exchange is a GGA's, which makes a magnetic insulator's gap far too narrow, or closes it. In our test rev-vdW-DF2 gave NiCl₂ 1.0 eV, where HSE06 gave 4.2."]}, "notes": ["This functional's exchange is a GGA's, which makes a magnetic insulator's gap far too narrow, or closes it. In our test rev-vdW-DF2 gave NiCl₂ 1.0 eV, where HSE06 gave 4.2."], "caution": "Some of these results are doubtful; see the notes after them.", "values": {"volume_Å3_per_atom": 18.0, "density_g_per_cm3": 4.17, "formation_energy_eV_per_atom": -0.449, "band_gap_eV": 0.21, "least_direct_gap_eV": 0.25, "magnetic_order": "antiferromagnetic", "net_spin_moment_μB_per_formula_unit": 0.0, "largest_atomic_spin_moment_μB": 2.7}, "structure": {"cell": {"a": 6.231, "b": 10.942, "c": 6.337}, "sites": [["Cu", "4c", 0.1168, 0.25, 0.0772], ["Fe", "8d", 0.1296, 0.0853, 0.5817], ["S", "4c", 0.2506, 0.25, 0.4132], ["S", "8d", 0.2331, 0.5833, 0.4043]], "relaxed_in": "optB88-vdW", "starting_structure": "a measured one from the Crystallography Open Database", "before_relaxation": {"space_group": "Pnma", "cell": {"a": 6.22, "b": 11.1, "c": 6.46}, "sites": [["Cu", "4c", 0.1227, 0.25, 0.0836], ["Fe", "8d", 0.1366, 0.0871, 0.5852], ["S", "4c", 0.2577, 0.25, 0.4143], ["S", "8d", 0.233, 0.5846, 0.4116]]}}, "measured": ["Measured at an unlisted temperature: a = 6.220 Å, b = 11.100 Å and c = 6.460 Å (McCammon et al., American Mineralogist 77, 937, 1992; COD 9001495). The relaxed volume is 3.1% smaller. In the measured cell, the relaxed fractional coordinates put every atom within 0.06 Å of its measured place. One Fe atom's nearest Fe in the measured crystal lies at 2.80 Å, and in the relaxed one those two lie 2.68 Å apart. Either the calculation or the measurement may be at fault, since published coordinates are often much less sure than the cell."], "notes_on_the_results": {"notes": ["Relaxed CuFe₂S₃: space group Pnma, 24 atoms in the primitive cell, 18.00 Å³ per atom, 4.17 g/cm³", "Neighbours: Cu has 4 S (1 at 2.28, 1 at 2.29 and 2 at 2.32 Å) [CuS₄ tetrahedron, angles 103 to 115°]. Fe has 4 S at 2.22 to 2.26 Å and 1 Fe at 2.68 Å [FeS₄ tetrahedron]. S1 has 2 Fe at 2.23 Å and 2 Cu at 2.28 and 2.29 Å. S2 has 3 Fe (1 at 2.22, 1 at 2.25 and 1 at 2.26 Å) and 1 Cu at 2.32 Å. The shortest Cu–Fe distance is 3.62 Å and Cu–Cu 3.81 Å.", "Formation energy: −0.449 eV per atom, from fcc Cu (space group Fm-3m), ferromagnetic bcc Fe (space group Im-3m) and orthorhombic S₈ (space group Fddd).", "Magnetism: antiferromagnetic, with no net moment. Spins are parallel out to 2.68 Å, and opposed in all of the Fe–Fe pairs at 3.61 Å and in all at 3.78 Å. The moments within atomic spheres, whose radii are about 0.4 of each atom's shortest bond and so grow with it, are Fe ±2.70 μB.", "This is the lowest state found from 42 collinear starts. On one structure close to the final one, rougher runs with fewer k-points give the states these energies in meV per Fe, by the share of Fe–Fe pairs that are opposed: this order (none at 2.68 Å, all at 3.61 Å and all at 3.78 Å), −411; half at 2.68 Å, all at 3.61 Å and all at 3.78 Å, −334; none at 2.68 Å, none at 3.61 Å and all at 3.78 Å, −301; all at 2.68 Å, all at 3.61 Å and none at 3.78 Å, −288; parallel (2.0 μB on Fe), 0. With each relaxed and with the full k-points, this state lies 222 meV per Fe below the state without moments. The list leaves out further states, from −281 up.", "This order's structure is far from that of the state with which it's compared, and no relaxation from it ended with parallel spins, so their difference isn't counted as a coupling.", "Band gap (optB88-vdW): 0.21 eV, indirect, from the zone-boundary point k = (0, 0.5, 0.5) to a point near k = (0.38, 0.08, 0.13). The least direct gap is 0.25 eV, at the zone-boundary point k = (0, 0.5, 0.5). Here k is in the reciprocal axes of the conventional cell."]}, "run_times": {"this_calculation": ["VASP, optB88-vdW single point, 49 runs: from 2.1 min (24 atoms, 64 k-points, light settings) to 2.0 h (24 atoms, 72 k-points, spin-polarised, light settings) on 32 vCPUs, summing to 24 h.", "The learned potential PET-OMat, finite-difference Hessian to precondition DFT's relaxation, 13 runs (24 atoms): 8 to 13 s each on 4 vCPUs, summing to 2.3 min.", "VASP, optB88-vdW relaxation, 13 runs (24 atoms): from 12 min (24 k-points, spin-polarised, 3 steps) to 7.8 h (48 k-points, spin-polarised, 25 steps) on 32 vCPUs, summing to 23 h.", "VASP, optB88-vdW single point with band energies (24 atoms, 48 k-points, bands at 209 k-points, spin-polarised): 73 min on 32 vCPUs (AMD EPYC).", "Together these used 1538 vCPU-hours."]}}